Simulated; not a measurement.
{"formula": "NiTiVS4", "space_group": "Imma", "property": "electric field gradients and quadrupole couplings", "method": {"name": "r²SCAN", "program": "our DFT code", "known_error": "In our tests on 74 crystals, none a known magnet or with a U, 83 quadrupole couplings lay typically 10% from the measured ones, but small ones can be far off, and in four salts with nearly degenerate d orbitals Fe's Mössbauer splittings were mostly 1.6 to 3 times too large."}, "notes": ["The gradients are for atoms at rest. Vzz is the tensor's principal value of largest size. A coupling is the size of eQVzz/h, for the isotope's tabulated quadrupole moment Q (Stone, IAEA, INDC(NDS)-0833, 2021). A site's number counts its element's sites in the structure's order.", "The gradient at Ni is less sure than the known error says. In our repeats of gradients over 0.3 × 10²¹ V/m² that passed our other checks, our DFT code's and VASP's sizes differed by over a quarter at 17 of 48 sites of Ni and 12 of 44 of Ir, against 4% of all others.", "The gradients are those of the magnetic state, whose order, uneven filling of the orbitals or slight distortion can give a site a gradient or an asymmetry that the structure's symmetry forbids. Where it makes a site's atoms differ, the largest is given. An NQR line leaves out the hyperfine field of that order, which would split it.", "The remaining notes are on the crystal's structure and ground state.", "Without a U, r²SCAN can turn an insulating sulfide or selenide with moments into a metal, as r²SCAN did GaV₄S₈ in our tests, though most such metals had no gap in HSE06 either.", "r²SCAN can give a metal moments that are too large, or that the real one lacks, and can choose the wrong order."], "caution": "Some of these results are doubtful; see the notes after them.", "values": {"sites": {"Ni": {"Vzz_1e21_V_per_m2": -4.89, "asymmetry": 0.77, "isotope": "61Ni", "quadrupole_coupling_size_MHz": 19.1, "highest_NQR_line_MHz": 10.5}, "Ti": {"Vzz_1e21_V_per_m2": 1.49, "asymmetry": 0.63, "isotope": "49Ti", "quadrupole_coupling_size_MHz": 8.89, "highest_NQR_line_MHz": 1.83}, "V": {"Vzz_1e21_V_per_m2": -2.83, "asymmetry": 0.7, "Vzz_axis": "at 82° to its shortest bond (to S)", "isotope": "51V", "quadrupole_coupling_size_MHz": 3.56, "highest_NQR_line_MHz": 0.723}, "S1": {"Vzz_1e21_V_per_m2": 1.81, "asymmetry": 0.38, "isotope": "33S", "quadrupole_coupling_size_MHz": 3.03, "highest_NQR_line_MHz": 1.55}, "S2": {"Vzz_1e21_V_per_m2": 2.39, "asymmetry": 0.05, "isotope": "33S", "quadrupole_coupling_size_MHz": 4.01, "highest_NQR_line_MHz": 2.01}}}, "structure": {"cell": {"a": 6.95, "b": 7.103, "c": 9.694}, "sites": [["Ni", "4e", 0, 0.25, 0.632], ["Ti", "4a", 0, 0, 0], ["V", "4c", 0.25, 0.25, 0.25], ["S", "8h", 0, 0.0139, 0.2516], ["S", "8i", 0.2411, 0.25, -0.0006]], "relaxed_in": "r²SCAN", "starting_structure": "a calculated one from the Alexandria database"}, "ground_state": {"method": "r²SCAN", "program": "our DFT code", "energy_above_hull_meV_per_atom": 11, "magnetic_order": "ferrimagnetic"}, "notes_on_the_results": {"notes": ["By Löwdin's projections, V's d orbitals hold 3.72 electrons, and dxy + dx²−y² − (dxz + dyz)/2 − dz² is −0.19, with z along the axis of Vzz. These counts move charge from anions to cations, so they compare only between sites with like neighbours, and to about 0.03 electron. A positive imbalance makes Vzz more positive, but uneven p orbitals, which aren't counted, often outweigh it.", "At Ni, Ti, S1 and S2, a coarser mesh of k-points may change the gradient by up to a quarter, or by 0.04 × 10²¹ V/m² where it is small."]}, "run_times": {"this_property": ["Our DFT code, r²SCAN single point with electric field gradients, 2 runs (14 atoms, spin-polarised): 33 s (7×7×7 k-mesh) and 68 s (9×9×9 k-mesh) on 16 vCPUs (AMD EPYC).", "Our DFT code, r²SCAN single point (14 atoms, 7×7×7 k-mesh, spin-polarised): 49 s on 16 vCPUs (AMD EPYC).", "Together these used 40 vCPU-minutes."]}}